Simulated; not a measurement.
{"formula": "Sr2BeZrS5", "space_group": "Cmc2_1", "property": "refractive index and optical absorption", "method": {"name": "r²SCAN by independent particles, moved to HSE06's gap, without excitons, local fields, phonons or spin–orbit coupling", "program": "dft", "known_error": "In our tests on 54 crystals with direct gaps over 1.2 eV, it missed the refractive index measured below the gap by 3% on average, while Abbe numbers were about a quarter too high, and absorption near the edge was often only half the measured."}, "notes": ["The onsets share the error of HSE06's gap. In our tests on 150 semiconductors to which it gave 1 to 4 eV, HSE06 missed the measured gap by 0.3 eV on average, and was up to about 1 eV too narrow in ionic ones.", "The remaining notes are on the crystal's structure and ground state.", "The gap in r²SCAN is typically 20 to 30% too narrow, by our tests."], "caution": "Some of these results are doubtful; see the notes after them.", "values": {"refractive_index_at_long_wavelengths": 2.42, "electronic_permittivity": 5.83, "refractive_index_at_589_nm": 2.63, "refractive_index_at_589_nm_by_polarisation": {"along a": 2.71, "along b": 2.67, "along c": 2.51}, "birefringence_at_long_wavelengths": 0.132, "birefringence_at_589_nm": 0.205, "abbe_number": null, "onset_of_direct_absorption_at_1_per_μm_eV": 2.18, "onset_above_band_gap_eV": 0.45, "onset_of_direct_absorption_at_10_per_μm_eV": 3.24, "direct_absorption_at_589_nm_per_μm": 0.4, "efficiency_of_an_ideal_solar_cell_0.5_μm_thick_by_direct_absorption_percent": 13.1}, "structure": {"cell": {"a": 3.84, "b": 16.953, "c": 12.292}, "sites": [["Sr", "4a", 0, 0.1132, 0], ["Sr", "4a", 0, 0.1197, 0.3543], ["Be", "4a", 0, 0.4376, 0.2608], ["Zr", "4a", 0, 0.1982, 0.6607], ["S", "4a", 0, 0.0473, 0.6699], ["S", "4a", 0, 0.2979, 0.02], ["S", "4a", 0, 0.311, 0.3059], ["S", "4a", 0, 0.3458, 0.6754], ["S", "4a", 0, 0.4967, 0.405]], "relaxed_in": "r²SCAN", "starting_structure": "a calculated one from the Alexandria database"}, "ground_state": {"method": "r²SCAN", "program": "dft", "energy_above_hull_meV_per_atom": 40, "magnetic_order": "none"}, "notes_on_the_results": {"notes": ["Every transition is moved up by 0.54 eV, which makes the least direct gap 1.83 eV, as in HSE06. The band gap in HSE06 is 1.74 eV, and without phonons nothing is absorbed between the two.", "The transition across r²SCAN's least direct gap, at Γ, is forbidden or nearly so: its Kane energy 2|p|²/m is under 0.01 eV. The first transition at that point whose mean Kane energy is 1 eV or more lies 1.38 eV higher.", "Direct absorption that is under 1 per μm, but can still matter in a thick piece, begins at the least direct gap of 1.83 eV.", "Some polarisation reaches 1 per μm at 2.16 eV, and at 3.17 eV all of them do, a spread of 1.01 eV. By axis, it is first reached at 2.16 eV along a, 3.17 eV along b and 2.37 eV along c. In between, the strongest absorption falls back to 0.84 per μm, at 2.31 eV.", "Up to 9 eV, the mean ε₂, smoothed by 0.1 eV, has peaks of 0.95 at 2.8 eV, 6.0 at 3.7 eV and 7.7 at 7.5 eV.", "Light of 589 nm lies above the direct gap, so the index there is the real part of a complex one, which we haven't tested and which can change fast with the wavelength. The mean index rises by 0.2069 from 656 to 486 nm, for an Abbe number of 7.9, which doesn't count, since the crystal absorbs at or near those wavelengths.", "Sunlight (AM1.5G) offers 21.4 mA/cm² above the band gap of 1.74 eV, of which a film 500 nm thick on a mirror, with no reflection at its front, absorbs 10.1 by direct transitions. With only the radiative loss of a perfect absorber with that gap, a film's efficiency would be 13.1%."]}, "run_times": {"this_property": ["HSE06 single point with band energies (18 atoms, 81 k-points, bands at 3 k-points): 33 s on 32 vCPUs (Intel Xeon).", "r²SCAN single point with independent-particle optics (18 atoms, 81 k-points, 169 bands, k·p interpolation between the k-points): 2.9 min on 4 vCPUs (Intel Xeon).", "r²SCAN single point with independent-particle optics (18 atoms, 81 k-points, 1 k-point for the optics, 57 empty bands): 67 s on 4 vCPUs (Intel Xeon).", "Together these used 33 vCPU-minutes."]}}